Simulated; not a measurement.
{"formula": "V(SO4)2", "space_group": "P1", "property": "band gap and magnetic moments under pressure", "method": {"name": "r²SCAN+U (U = 1 eV on V), from cells of slightly less and more volume with the shape and atoms relaxed, at 0 K", "program": "dft", "known_error": "In our tests of r²SCAN on nine mostly stiff crystals without moments, the gap's dE/d ln V was on average 1.0 eV from the measured one and its dE/dP 7 meV per GPa, though a soft crystal's error per GPa can be many times that, and those tests say nothing of a magnet's slopes."}, "notes": ["The remaining notes are on the crystal's structure and ground state.", "r²SCAN+U can choose the wrong magnetic order, or give one to a crystal that really has none.", "A U can give moments to a compound with one d electron that really has none, as it does the metal SrVO₃, and VO₂, whose ions really pair.", "With a U, an order of the d orbitals can distort a crystal far more than it really does."], "caution": "Some of these results are doubtful; see the notes after them.", "values": {"gap_slope_with_pressure_meV_per_GPa": null, "gap_slope_with_log_volume_eV": null, "least_direct_gap_slope_with_log_volume_eV": null, "log_moment_slope_with_log_volume": null, "hydrostatic_bulk_modulus_GPa": null}, "structure": {"cell": {"a": 8.161, "b": 8.216, "c": 8.699, "alpha": 117.21, "beta": 90.6, "gamma": 119.67}, "sites": [["V", "1a", 0, 0, 0], ["V", "1a", 0.1926, 0.4248, 0.6232], ["V", "1a", 0.4939, 0.9918, 0.4883], ["S", "1a", 0.1074, 0.4914, 0.3037], ["S", "1a", 0.3066, 0.2103, 0.8011], ["S", "1a", 0.3687, 0.1959, 0.3062], ["S", "1a", 0.5879, 0.9146, 0.8116], ["S", "1a", 0.8207, 0.9457, 0.3181], ["S", "1a", 0.8854, 0.5031, 0.818], ["O", "1a", 0.0828, 0.5624, 0.7806], ["O", "1a", 0.1383, 0.3233, 0.1671], ["O", "1a", 0.1564, 0.055, 0.8521], ["O", "1a", 0.1916, 0.0081, 0.1381], ["O", "1a", 0.1973, 0.2925, 0.7522], ["O", "1a", 0.2001, 0.5433, 0.4879], ["O", "1a", 0.2446, 0.7014, 0.3137], ["O", "1a", 0.2897, 0.2608, 0.4588], ["O", "1a", 0.322, 0.0609, 0.6314], ["O", "1a", 0.4491, 0.0789, 0.3386], ["O", "1a", 0.474, 0.6772, 0.7536], ["O", "1a", 0.4859, 0.3873, 0.9435], ["O", "1a", 0.5126, 0.37, 0.2885], ["O", "1a", 0.5255, 0.0385, 0.9382], ["O", "1a", 0.5589, 0.9151, 0.6351], ["O", "1a", 0.6109, 0.8628, 0.3151], ["O", "1a", 0.722, 0.3041, 0.6504], ["O", "1a", 0.8004, 0.0025, 0.8658], ["O", "1a", 0.8334, 0.9501, 0.1457], ["O", "1a", 0.8674, 0.6859, 0.8388], ["O", "1a", 0.8847, 0.484, 0.9718], ["O", "1a", 0.8868, 0.8229, 0.3344], ["O", "1a", 0.9074, 0.4221, 0.2791], ["O", "1a", 0.9323, 0.184, 0.469]], "relaxed_in": "r²SCAN+U (U = 1 eV on V)", "starting_structure": "a calculated one from the Materials Project"}, "ground_state": {"method": "r²SCAN+U", "program": "dft", "energy_above_hull_meV_per_atom": 18, "band_gap_eV": 0.87, "magnetic_order": "ferromagnetic", "kind_of_order_is_decided_in_this_method": false}, "notes_on_the_results": {"notes": ["Under pressure the cell has a strain that costs next to nothing, so no slope is given.", "Its elastic constants didn't settle whether the structure is mechanically stable, and these results are for it with its symmetry kept.", "The remaining notes are on the crystal's structure and ground state.", "The crystal's relaxation began in space group R3 with 33 atoms in the primitive cell, and didn't keep that symmetry.", "The crystal lies 18 meV per atom above another structure of this formula, one from the Materials Project in space group Pbca.", "The magnetic order is undecided, since the lowest states are too close to rank with confidence.", "The gap depends on the order: in r²SCAN+U and on the same k-points, another state, with opposed spins and no net moment, has a gap that is 0.11 eV wider."]}, "run_times": {"this_property": ["r²SCAN+U relaxation in a fixed cell, 7 runs (33 atoms, 120 k-points, spin-polarised): from 6.2 min (7 steps) to 26 min (20 steps) on 16 vCPUs, summing to 84 min."]}}